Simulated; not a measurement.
{"formula": "Na3Bi2USe6", "space_group": "C2/m", "property": "refractive index and optical absorption", "method": {"name": "r²SCAN+rVV10 by independent particles, moved to HSE06's gap, without excitons, local fields, phonons or spin–orbit coupling", "program": "dft", "known_error": "In our test on PbTe, whose gap spin–orbit coupling nearly closes, this method falsely made it a solar cell of 28% efficiency."}, "notes": ["Spin–orbit coupling, which is left out, splits a partly filled f shell, and may change the gap and this spectrum markedly.", "The onsets share the error of HSE06's gap. We have no test on such magnets, and in our tests on four magnetic dioxides of actinides HSE06 missed the measured gap by 0.3 eV on average.", "The remaining notes are on the crystal's structure and ground state.", "A partly filled 5f shell has several states in r²SCAN, and a calculation can end in one that is up to 0.1 eV per atom above the lowest, with another gap and another ranking of the magnetic orders.", "The ground state's moments on uranium are the spins alone, without the orbital moments that spin–orbit coupling brings. The real moments on uranium, and their order, may be quite different, or they may vanish.", "r²SCAN puts the filled 5f levels of uranium too high and the empty ones too low, so the real gap may be much wider than r²SCAN's.", "With spin–orbit coupling a gap in r²SCAN+rVV10 is usually too narrow, so it needn't be nearer the real one than the gap without.", "r²SCAN+rVV10 can choose the wrong magnetic order, or give one to a crystal that really has none."], "caution": "Some of these results are doubtful; see the notes after them.", "structure": {"cell": {"a": 7.306, "b": 12.655, "c": 7.322, "beta": 109.39}, "sites": [["Na", "2a", 0, 0, 0], ["Na", "4g", 0, 0.3296, 0], ["Bi", "4h", 0, 0.1663, 0.5], ["U", "2d", 0, 0.5, 0.5], ["Se", "4i", 0.2471, 0, 0.7425], ["Se", "8j", 0.2469, 0.3331, 0.7407]], "relaxed_in": "r²SCAN+rVV10", "starting_structure": "a calculated one from the Alexandria database"}, "values": {"refractive_index_at_long_wavelengths": 2.84, "electronic_permittivity": 8.05, "refractive_index_at_589_nm": 2.88, "refractive_index_at_589_nm_by_polarisation": {"at 19° from a": 2.83, "at 8° from c": 2.81, "at 15° from b": 3.0}, "birefringence_at_long_wavelengths": 0.309, "birefringence_at_589_nm": 0.186, "abbe_number": null, "onset_of_direct_absorption_at_1_per_μm_eV": 1.55, "onset_above_band_gap_eV": 0.27, "onset_of_direct_absorption_at_10_per_μm_eV": 3.59, "direct_absorption_at_589_nm_per_μm": 8.1, "efficiency_of_an_ideal_solar_cell_0.5_μm_thick_by_direct_absorption_percent": 26.6}, "ground_state": {"method": "r²SCAN+rVV10", "program": "dft", "energy_above_hull_meV_per_atom": 17, "magnetic_order": "antiferromagnetic"}, "notes_on_the_results": {"notes": ["Spin–orbit coupling takes much of r²SCAN+rVV10's gap, so this spectrum, which lacks it, may be far from the real one.", "Every transition is moved up by 0.80 eV, which makes the least direct gap 1.29 eV, as in HSE06. That is also its band gap, to within 0.02 eV.", "The transition across r²SCAN+rVV10's least direct gap is forbidden or nearly so: its Kane energy 2|p|²/m is under 0.01 eV. The first transition at that point whose mean Kane energy is 1 eV or more lies 2.44 eV higher.", "Some polarisation reaches 1 per μm at 1.52 eV, and at 1.76 eV all of them do, a spread of 0.24 eV. The first polarisation lies at 17° from a and the last perpendicular to the ab plane, 87° apart.", "Up to 8 eV, the mean ε₂, smoothed by 0.1 eV, has peaks of 2.8 at 1.9 eV, 20 at 4.4 eV and 6.5 at 7.7 eV.", "Light of 589 nm lies above the direct gap, so the index there is the real part of a complex one, which we haven't tested and which can change fast with the wavelength. The mean index doesn't rise from 656 nm to 486, where it is 3.04 and 3.01, so it has no Abbe number.", "Sunlight (AM1.5G) offers 36.3 mA/cm² above the band gap of 1.28 eV, of which a film 500 nm thick on a mirror, with no reflection at its front, absorbs 29.5. With only the radiative loss of a perfect absorber with that gap, a film's efficiency would be 26.6%. That is as uncertain as the absorption near the edge.", "The shift exceeds the gap that it corrects, so the strength of the absorption near the edge is uncertain. Where that absorption is strong, the index is uncertain too, even at long wavelengths. In a magnet one shift for all transitions is crude, and those within an ion's own shell, which colour many such crystals, are missing. With Bi and uranium, spin–orbit coupling could lower the edge by anything from almost nothing to about 1.2 eV, and no value from this spectrum is corrected for that. If p, d or f levels of Bi and uranium form a band edge, spin–orbit coupling mixes them, which can brighten a weak or forbidden transition, though not one that parity forbids, and can shrink the spread between polarisations. r²SCAN+rVV10 misplaces the f levels of uranium, so the transitions from or to them are unreliable."]}, "run_times": {"this_property": ["HSE06 single point with band energies, 2 runs (24 atoms, 12 k-points, bands at 10 k-points, spin-polarised): 10 to 32 min each on 32 vCPUs (AMD EPYC).", "PBEsol+U single point, 2 runs (24 atoms, 4 k-points, spin-polarised): 11 s to 4.2 min each on 4 vCPUs (AMD EPYC).", "PBEsol+U search for the lowest filling of the orbitals (24 atoms, 4 k-points, spin-polarised, light settings): 4.1 min on 4 vCPUs (AMD EPYC).", "r²SCAN+rVV10 single point with independent-particle optics, with its SCF unconverged (24 atoms, 60 k-points, 139 empty bands, spin-polarised): 8.8 min on 16 vCPUs (Intel Xeon).", "r²SCAN+rVV10 single point with independent-particle optics (24 atoms, 60 k-points, 139 empty bands, k·p interpolation between the k-points, spin-polarised): 32 min on 32 vCPUs (AMD EPYC).", "r²SCAN+rVV10 single point with independent-particle optics (24 atoms, 60 k-points, 1 k-point for the optics, 55 empty bands, spin-polarised): 13 min on 16 vCPUs (AMD EPYC).", "Together these used 46 vCPU-hours."]}}